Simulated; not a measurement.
{"formula": "Nb14MoIr", "space_group": "P4/mmm", "property": "relaxed structure and formation energy", "method": {"name": "r²SCAN", "program": "dft", "known_error": "On alloys and other crystals with few anions or none in our tests, it missed measured formation enthalpies by 0.05 eV per atom and volumes by 1.5% on average. Its competing phases and elements may have used any of our builds. Put on one zero, their energies agreed within 0.13 meV per atom in nine of ten, but about one magnetic run in fifty ended in another state."}, "notes": ["A learned potential took the relaxation's first steps, and DFT finished it. No distortion of lower symmetry was looked for, except any that an order of spins or orbitals brings, so the crystal may be unstable against one.", "The values with spin–orbit coupling rest on a further run, with no atom moved. All the others leave it out.", "The hull is built from a list of measured and predicted phases of these elements, in the same method. Most of those were relaxed by a learned potential and then loosely by DFT, which in a few left the potential's cell as it was.", "In our tests the cohesive energies of 22 transition metals missed by 0.4 eV per atom on average, and a compound carries its elements' errors in proportion.", "The states at the Fermi level are averaged over about 0.1 eV.", "A label such as Nb1 counts that element's sites, in the structure's order.", "The formation energy is relative to bcc Nb, bcc Mo and fcc Ir.", "Our list of phases has no other structure of this formula, so none was compared."], "values": {"formation_energy_eV_per_atom": -0.141, "energy_above_hull_meV_per_atom": 3, "cohesive_energy_eV_per_atom": 6.57, "band_gap_eV": 0.0, "states_at_fermi_level_per_eV_per_atom": 0.95, "unenhanced_sommerfeld_coefficient_mJ_per_K2_per_mol_of_atoms": 2.24, "density_g_per_cm3": 9.43, "volume_Å3_per_atom": 17.49, "magnetic_order": "none", "formation_energy_with_spin_orbit_eV_per_atom": -0.143, "band_gap_with_spin_orbit_eV": 0.0, "states_at_fermi_level_with_spin_orbit_per_eV_per_atom": 0.96, "dimensions_of_bonding": 3, "is_polar": false, "nearest_neighbours_Å": {"Nb–Mo": 2.81, "Nb–Ir": 2.82, "Nb–Nb": 2.82}, "neighbours": {"Nb1": "12 Nb (8 at 2.85 and 4 at 3.26 Å) and 2 Mo at 3.28 Å", "Nb2": "12 Nb (8 at 2.85 and 4 at 3.26 Å) and 2 Ir at 3.28 Å", "Nb3": "10 Nb (8 at 2.82 and 2 at 3.28 Å), 2 Mo at 3.26 Å and 2 Ir at 3.26 Å", "Nb4": "14 Nb (8 at 2.85, 4 at 3.26 and 2 at 3.28 Å)", "Nb5": "1 Mo at 2.81 Å, 12 Nb (6 at 2.82 to 2.85 and 6 at 3.22 to 3.34 Å) and 1 Ir at 2.82 Å", "Mo": "14 Nb (8 at 2.81, 4 at 3.26 and 2 at 3.28 Å)", "Ir": "14 Nb (8 at 2.82, 4 at 3.26 and 2 at 3.28 Å)"}, "lowest_mixture_of_other_formulas": [{"formula": "Nb15Ir", "space_group": "Pm-3m", "share_of_atoms": 0.75, "formation_energy_eV_per_atom": -0.126, "structure_is_from": "our own calculations"}, {"formula": "Nb2Mo", "space_group": "I4/mmm", "share_of_atoms": 0.188, "formation_energy_eV_per_atom": -0.1, "structure_is_from": "Alexandria"}, {"formula": "Nb3Ir", "space_group": "Pm-3n", "share_of_atoms": 0.062, "formation_energy_eV_per_atom": -0.487, "structure_is_from": "the Materials Project"}], "energy_above_that_mixture_meV_per_atom": 3}, "structure": {"cell": {"a": 6.527, "c": 6.567}, "sites": [["Nb", "1a", 0, 0, 0], ["Nb", "1c", 0.5, 0.5, 0], ["Nb", "2e", 0, 0.5, 0.5], ["Nb", "2f", 0, 0.5, 0], ["Nb", "8r", 0.2496, 0.2496, 0.2545], ["Mo", "1b", 0, 0, 0.5], ["Ir", "1d", 0.5, 0.5, 0.5]], "relaxed_in": "r²SCAN", "before_relaxation": {"source": "a calculated one from the Alexandria database", "space_group": "P4/mmm", "cell": {"a": 6.554, "c": 6.593}, "sites": [["Nb", "1a", 0, 0, 0], ["Nb", "1c", 0.5, 0.5, 0], ["Nb", "2e", 0, 0.5, 0.5], ["Nb", "2f", 0, 0.5, 0], ["Nb", "8r", 0.2494, 0.2494, 0.2536], ["Mo", "1b", 0, 0, 0.5], ["Ir", "1d", 0.5, 0.5, 0.5]]}}, "notes_on_the_results": {"notes": ["The relaxed crystal is itself among the listed phases, one from Alexandria.", "No lower state came from starting with parallel or opposed spins."]}, "run_times": {"relaxation_and_ground_state": ["The learned potential PET-MAD, first guess at the structure, which DFT may not use (16 atoms): 21 s on 4 vCPUs (AMD EPYC).", "r²SCAN single point, 21 runs (16 atoms): from 13 s (36 k-points, spin-polarised) to 41 s (128 k-points, spin-polarised, light settings) on 4 vCPUs (AMD EPYC), summing to 8.2 min.", "r²SCAN single point, 2 runs (16 atoms): 19 s (700 k-points) and 19 s (128 k-points, spin-polarised, light settings) on 16 vCPUs (AMD EPYC).", "r²SCAN relaxation (16 atoms, 128 k-points, 5 steps): 11 s on 16 vCPUs (AMD EPYC).", "r²SCAN single point with band energies (16 atoms, 150 k-points, bands at 98 k-points): 14 s on 16 vCPUs (AMD EPYC).", "r²SCAN single point with density of states (16 atoms, 5×5×5 k-mesh, 10×10×10 k-mesh for the density of states): 13 s on 16 vCPUs (AMD EPYC).", "r²SCAN+SOC single point with density of states (16 atoms, 5×5×5 k-mesh, 10×10×10 k-mesh for the density of states): 44 s on 16 vCPUs (AMD EPYC).", "Together these used 66 vCPU-minutes."]}}